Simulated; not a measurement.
{"material": "amorphous Hf₅₄Zr₄₆ oxide", "family": "amorphous high-κ oxides", "design": {"base": "Hf", "second": "Zr", "second_percent": 46, "third": null, "third_percent": 0, "fourth": null, "fourth_percent": 0, "nitrogen": 0}, "nominal_atomic_percent": {"Hf": 18.0, "O": 66.67, "Zr": 15.33}, "method": "One cell of this glass, which learned potentials quenched from the melt and DFT then relaxed. One cell's values scatter about the glass's. Springs kept the hot anions from pairing. So fast a quench leaves more disorder than a real glass has, and the composition may really crystallise or unmix. VASP then calculated the cells in r²SCAN+rVV10 at one k-point, without spin. A cell counts as relaxed if no force is over 0.15 eV/Å. A learned potential proposes how the ions follow a strain or a field, and directions in which it slides are pinned. That can leave one cell's modulus a fifth too high. The moduli are Voigt's averages, an upper bound. Neighbours are counted within 1.32 times the cation's usual distance to its three nearest anions, and their means are over the cations. The mean bond length averages each kind of bond's median. The formation energy is from the elements' crystals and molecules, whose runs had their own cutoff and k-meshes, with no correction. The electrons' responses are plain r²SCAN's. The spectrum is of independent electrons on a finer mesh, with the empty bands raised by HSE06's shift. Tauc's line is fitted where α is 30,000 to 200,000 per cm, and no gap is given where it ends well below the cells' lowest transitions. The index is at 633 nm, from ε∞ in a finite field, with that spectrum's dispersion.", "check_against_measurements": {"summary": "Against measurements on dense films and bulk glasses of oxides and oxynitrides, this method's mean error, and its root-mean-square error in a change, were: density 1% low and 5% (45 cases); Young's modulus 18% low and 21% (29 cases); index 1% high and 3% (34 cases); dielectric constant κ 3% low and 37% (76 cases); Tauc gap 13% low and 23% (31 cases, and 1 with no value). Over amorphous materials of all sorts, they were 1% high and 2% for 50 bond lengths, and 1% high and 13% for 53 coordination numbers. No formation energy or thermal conductivity was compared.", "properties": {"density": {"bar": "met", "least_change_taken_as_resolved": "12%"}, "Young's modulus": {"bar": "missed, with an error in a change of 21% (23% among films), against a bar of 11% and 64% for predicting no change", "least_change_taken_as_resolved": "26%"}, "refractive index": {"bar": "missed, with an error in a change of 4.1% among films, against a bar of 3.5% and 19% for predicting no change", "least_change_taken_as_resolved": "7%"}, "dielectric constant κ": {"bar": "missed, with an error in a change of 37% (45% among films), against a bar of 15% and 90% for predicting no change", "least_change_taken_as_resolved": "57%"}, "Tauc gap": {"bar": "missed, with an error in a change of 23%, against a bar of 9% and 39% for predicting no change", "least_change_taken_as_resolved": "26%"}, "mean bond length": {"bar": "missed, with an error in a change of 2.7% among films, against a bar of 2% and 22% for predicting no change", "least_change_taken_as_resolved": "4%"}, "mean coordination number": {"bar": "missed, with an error in a change of 13% (15% among films), against a bar of 10% and 69% for predicting no change", "least_change_taken_as_resolved": "17%"}}}, "known_limit": "In the comparison with measurements, five of nine films with much La or Zr had a calculated κ of 1.6 to 1.8 times the measured one, though two of LaLuO₃ had a third too little. So a rise in κ that comes from adding either may not be real.", "atoms_in_the_cell": {"Hf": 18, "O": 68, "Zr": 16}, "density_g_per_cm3": 7.667, "youngs_modulus_gpa": 146.136, "mean_coordination": 6.5, "mean_bond_length_angstrom": 2.112, "formation_energy_ev_per_atom": -3.698, "bulk_modulus_gpa": 131.945, "shear_modulus_gpa": 55.548, "failures": [], "structure_from_the_learned_potential": {"cubic_cell_side_angstrom": 10.812, "positions_angstrom": {"Hf": [[9.953, 4.221, 0.762], [9.378, 0.849, 8.862], [7.147, 6.121, 0.396], [2.416, 1.18, 3.297], [1.117, 3.732, 8.374], [8.969, 5.192, 8.462], [2.646, 6.937, 7.055], [5.668, 8.343, 6.329], [7.289, 10.421, 0.49], [4.418, 2.617, 8.117], [5.494, 1.463, 3.103], [10.503, 8.185, 6.531], [4.476, 9.154, 3.519], [10.3, 4.984, 5.224], [2.22, 3.339, 1.115], [3.947, 0.452, 0.336], [5.225, 4.592, 2.638], [4.135, 5.354, 10.174]], "O": [[0.482, 0.54, 3.334], [1.906, 3.097, 3.17], [10.243, 8.307, 10.216], [7.773, 10.31, 9.355], [4.558, 6.589, 6.437], [7.757, 8.295, 0.354], [2.568, 10.108, 4.375], [0.902, 4.919, 1.542], [2.115, 1.144, 1.181], [6.642, 3.08, 2.638], [9.575, 6.855, 5.253], [8.397, 1.505, 10.601], [8.55, 8.121, 3.142], [0.408, 2.644, 0.397], [2.556, 2.313, 7.6], [5.278, 6.998, 10.63], [9.99, 2.928, 5.124], [1.377, 10.404, 7.278], [4.423, 2.041, 10.062], [3.456, 5.21, 1.415], [8.8, 1.017, 6.872], [3.735, 8.832, 7.38], [8.927, 10.312, 1.694], [4.752, 9.926, 5.322], [9.349, 7.088, 7.794], [9.394, 2.627, 2.083], [1.458, 7.752, 5.531], [8.928, 0.849, 4.121], [7.806, 4.336, 7.121], [10.676, 2.21, 8.205], [1.666, 1.611, 5.369], [3.278, 6.826, 9.08], [6.057, 1.189, 0.928], [10.271, 9.624, 5.02], [10.578, 4.691, 9.677], [1.058, 7.771, 8.059], [7.074, 6.83, 6.129], [4.145, 2.666, 2.04], [3.712, 4.944, 3.973], [2.542, 4.029, 9.926], [4.652, 3.53, 6.26], [7.303, 9.792, 5.895], [6.638, 2.092, 8.444], [6.307, 4.86, 4.546], [0.528, 9.496, 1.701], [6.402, 10.358, 2.923], [9.12, 6.118, 1.099], [4.782, 0.757, 7.305], [6.237, 8.544, 8.274], [5.172, 4.488, 8.655], [3.984, 1.714, 4.53], [0.405, 7.229, 2.802], [5.313, 9.762, 0.027], [2.336, 4.878, 7.003], [6.687, 1.751, 4.864], [6.495, 6.141, 2.337], [1.311, 5.088, 4.594], [10.786, 0.154, 10.172], [5.959, 7.992, 4.181], [10.574, 4.794, 7.168], [7.573, 6.446, 9.268], [4.027, 0.007, 2.374], [2.898, 9.892, 9.943], [5.755, 4.456, 0.465], [8.126, 4.221, 10.402], [9.856, 9.645, 7.996], [2.991, 7.862, 3.05], [8.847, 4.843, 3.772]], "Zr": [[9.775, 8.116, 1.364], [6.676, 2.701, 10.386], [6.802, 0.858, 6.623], [4.541, 8.501, 9.387], [10.593, 0.83, 1.345], [2.832, 3.612, 5.269], [3.063, 0.117, 6.335], [0.967, 9.475, 9.151], [1.004, 9.011, 3.642], [8.064, 9.864, 3.963], [2.07, 5.976, 2.903], [8.352, 2.844, 3.781], [6.017, 5.05, 6.557], [10.495, 1.0, 5.503], [8.389, 8.356, 9.076], [7.588, 6.52, 4.168]]}}, "structure_relaxed_by_dft": {"cubic_cell_side_angstrom": 10.765, "positions_angstrom": {"Hf": [[9.907, 4.172, 0.764], [9.214, 0.866, 8.841], [7.116, 6.116, 0.388], [2.409, 1.194, 3.277], [1.1, 3.657, 8.278], [8.949, 5.205, 8.426], [2.608, 6.9, 7.02], [5.634, 8.27, 6.28], [7.225, 10.336, 0.585], [4.374, 2.626, 8.136], [5.498, 1.436, 3.086], [10.456, 8.2, 6.488], [4.453, 9.153, 3.546], [10.268, 5.015, 5.19], [2.24, 3.322, 1.058], [3.929, 0.45, 0.336], [5.233, 4.552, 2.626], [4.104, 5.362, 10.125]], "O": [[0.581, 0.388, 3.188], [1.872, 3.098, 3.101], [10.145, 8.29, 10.136], [7.72, 10.281, 9.397], [4.537, 6.511, 6.479], [7.704, 8.255, 0.38], [2.637, 10.045, 4.411], [0.909, 4.908, 1.483], [2.136, 1.152, 1.143], [6.665, 3.036, 2.592], [9.51, 6.863, 5.229], [8.358, 1.562, 10.592], [8.49, 8.105, 3.122], [0.434, 2.626, 0.334], [2.536, 2.212, 7.534], [5.257, 6.993, 10.556], [9.935, 2.987, 5.216], [1.308, 10.351, 7.218], [4.338, 2.107, 10.099], [3.444, 5.182, 1.387], [8.547, 1.01, 6.907], [3.698, 8.788, 7.26], [8.919, 10.295, 1.729], [4.895, 10.035, 5.343], [9.302, 7.095, 7.747], [9.432, 2.61, 2.111], [1.446, 7.696, 5.492], [9.036, 0.92, 4.206], [7.822, 4.299, 7.109], [10.623, 2.064, 7.858], [1.626, 1.622, 5.303], [3.236, 6.831, 9.042], [5.995, 1.167, 0.929], [10.257, 9.617, 4.986], [10.514, 4.551, 9.595], [1.04, 7.75, 8.022], [7.042, 6.776, 6.122], [4.14, 2.664, 2.069], [3.724, 4.918, 3.955], [2.532, 4.017, 9.798], [4.657, 3.475, 6.273], [7.353, 9.642, 5.824], [6.527, 2.071, 8.45], [6.324, 4.779, 4.533], [0.578, 9.367, 1.561], [6.42, 10.266, 2.895], [9.112, 6.089, 1.053], [4.692, 0.714, 7.426], [6.199, 8.578, 8.213], [5.189, 4.48, 8.65], [3.973, 1.733, 4.528], [0.388, 7.189, 2.818], [5.279, 9.698, 0.038], [2.355, 4.798, 6.999], [6.684, 1.666, 4.804], [6.492, 6.113, 2.33], [1.336, 5.06, 4.586], [10.703, 0.213, 10.076], [5.793, 7.855, 4.193], [10.571, 4.828, 7.142], [7.507, 6.437, 9.2], [4.013, 0.017, 2.369], [2.873, 9.868, 9.865], [5.715, 4.463, 0.478], [8.08, 4.235, 10.367], [9.766, 9.661, 7.945], [2.962, 7.864, 3.008], [8.844, 4.844, 3.717]], "Zr": [[9.738, 8.063, 1.364], [6.618, 2.715, 10.36], [6.603, 0.711, 6.542], [4.497, 8.492, 9.326], [10.591, 0.824, 1.307], [2.849, 3.581, 5.237], [3.019, 0.152, 6.35], [0.912, 9.435, 9.147], [1.048, 8.997, 3.581], [8.178, 9.892, 3.961], [2.059, 5.944, 2.876], [8.358, 2.837, 3.804], [6.016, 5.0, 6.559], [10.429, 1.098, 5.799], [8.31, 8.339, 9.018], [7.558, 6.503, 4.15]]}}, "run_times": ["melt and quench on the learned potential PET-MAD-S 1.6, 6 runs (99 to 102 atoms): 3,356 to 9,513 s each on 4 vCPUs (AMD EPYC, Intel Xeon).", "r²SCAN+rVV10 relaxation in VASP, 6 runs (99 to 102 atoms): 248 to 521 s each on 16 vCPUs (AMD EPYC, Intel Xeon).", "r²SCAN response to a field in VASP, 4 runs (99 to 102 atoms): 916 to 1,454 s each on 16 vCPUs (Intel Xeon).", "r²SCAN+rVV10 force constants in VASP, 4 runs (99 to 102 atoms): 518 to 755 s each on 16 vCPUs (AMD EPYC, Intel Xeon).", "r²SCAN+rVV10 elastic constants in VASP, 6 runs (99 to 102 atoms): 840 to 8,031 s each on 16 vCPUs (AMD EPYC, Intel Xeon).", "HSE06 levels in VASP, 4 runs (99 to 102 atoms): 173 to 341 s each on 16 vCPUs (AMD EPYC, Intel Xeon).", "r²SCAN optical spectrum in VASP, 4 runs (99 to 102 atoms): 589 to 1,135 s each on 16 vCPUs (AMD EPYC, Intel Xeon)."]}